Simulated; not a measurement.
{"formula": "AsSeS", "space_group": "C2/m", "property": "Seebeck coefficient against doping and temperature", "of": {"carriers": "electrons"}, "method": {"name": "Boltzmann equation at a constant relaxation time, on HSE06's bands with spin–orbit coupling, as our own script fitted them to its levels and r²SCAN's", "program": "The DFT code and BoltzTraP2 26.3.1", "known_error": "In our tests on 16 doped crystals with gaps under 1 eV in r²SCAN, it missed 66 measured coefficients by 20 μV/K in the median, and nine in ten by under 70."}, "notes": ["BoltzTraP2 interpolated the bands from 621 k-points that symmetry leaves distinct, and misses further points near the edges by about 1 meV.", "Each mass is that of one parabolic band with as many electrons and the same conductivity or Seebeck coefficient. Those are of the electrons alone, and count the undoped crystal's own among them.", "The values without an axis are for grains of all orientations side by side. In so low a symmetry the axes are the conductivity's principal ones, which are found anew at each doping and temperature.", "While one sign of carrier conducts, the coefficient depends on how the relaxation time changes with energy, and not on its length. The second set of values has scattering in proportion to the density of states, which in doped crystals missed measurements by more, nearly always falling short, and sometimes had the wrong sign.", "Doping only moves the Fermi level in the static crystal's bands, which is crude at 10²¹ per cm³. Phonon drag and polarons are left out, and whether the crystal can be so doped or so heated isn't calculated."], "caution": "The crystal's structure or ground state is in some doubt; see the notes after the results.", "values": {"net_doping_per_cm3": [1e+18, 1e+19, 1e+20, 1e+21], "seebeck_coefficient_microvolt_per_K": {"300 K": [-416, -225, -79, -30], "600 K": [-504, -318, -145, -53], "900 K": [-196, -355, -197, -72]}, "seebeck_coefficient_with_scattering_by_density_of_states_microvolt_per_K": {"300 K": [-360, -176, -48, -25], "600 K": [-452, -260, -94, -42], "900 K": [-393, -308, -133, -54]}, "seebeck_coefficient_by_axis_microvolt_per_K": {"best conducting": {"300 K": [-419, -228, -81, -31], "600 K": [-516, -323, -149, -54], "900 K": [-460, -380, -203, -72]}, "second": {"300 K": [-406, -216, -70, -9], "600 K": [-469, -301, -127, -21], "900 K": [344, -282, -168, -96]}, "third": {"300 K": [-407, -217, -72, -43], "600 K": [-443, -304, -130, -71], "900 K": [136, -226, -181, -37]}}, "conductivity_over_relaxation_time_1e18_per_ohm_m_s": {"300 K": [0.078, 0.78, 7.7, 69], "600 K": [0.078, 0.77, 7.5, 68], "900 K": [0.25, 0.79, 7.4, 67]}, "conductivity_over_relaxation_time_by_axis_1e18_per_ohm_m_s": {"best conducting": {"300 K": [0.18, 1.8, 18, 180], "600 K": [0.18, 1.8, 18, 180], "900 K": [0.47, 1.9, 18, 180]}, "second": {"300 K": [0.035, 0.34, 3.0, 14], "600 K": [0.032, 0.31, 2.8, 13], "900 K": [0.14, 0.3, 2.5, 14]}, "third": {"300 K": [0.022, 0.21, 1.9, 13], "600 K": [0.02, 0.19, 1.8, 13], "900 K": [0.14, 0.2, 1.6, 13]}}, "undoped_seebeck_coefficient_microvolt_per_K": {"600 K": -105, "900 K": -90}, "undoped_seebeck_coefficient_with_scattering_by_density_of_states_microvolt_per_K": {"600 K": -558, "900 K": -392}, "undoped_seebeck_coefficient_by_axis_microvolt_per_K": {"best conducting": {"600 K": -613, "900 K": -452}, "second": {"600 K": 563, "900 K": 440}, "third": {"600 K": 312, "900 K": 252}}, "undoped_conductivity_over_relaxation_time_1e18_per_ohm_m_s": {"600 K": 0.012, "900 K": 0.23}, "undoped_conductivity_over_relaxation_time_by_axis_1e18_per_ohm_m_s": {"best conducting": {"600 K": 0.019, "900 K": 0.37}, "second": {"600 K": 0.0093, "900 K": 0.16}, "third": {"600 K": 0.0087, "900 K": 0.15}}, "undoped_carriers_of_each_sign_per_cm3": {"600 K": 1e+17, "900 K": 2e+18}, "fermi_level_above_the_conduction_band_bottom_eV": {"300 K": [-0.06, 0.01, 0.14, 0.49], "600 K": [-0.17, -0.05, 0.12, 0.49], "900 K": [-0.24, -0.13, 0.08, 0.48]}, "conductivity_mass_in_electron_masses": {"300 K": [0.36, 0.36, 0.37, 0.41], "600 K": [0.37, 0.37, 0.37, 0.41], "900 K": [0.38, 0.38, 0.38, 0.42]}, "seebeck_mass_in_electron_masses": {"300 K": [0.55, 0.55, 0.59, 1.0], "600 K": [0.59, 0.59, 0.63, 0.9], "900 K": [0.64, 0.64, 0.68, 0.82]}, "highest_power_factor_over_relaxation_time_1e10_W_per_m_K2_s": {"300 K": 6.7, "600 K": 21, "900 K": 40}, "doping_at_that_power_factor_per_cm3": {"300 K": 8e+20, "600 K": 7e+20, "900 K": 6e+20}, "seebeck_coefficient_at_that_power_factor_microvolt_per_K": {"300 K": -34, "600 K": -66, "900 K": -97}, "with_a_coefficient_of_at_least_100_microvolt_per_K": {"highest_power_factor_over_relaxation_time_1e10_W_per_m_K2_s": {"300 K": 5.1, "600 K": 17, "900 K": 40}, "doping_at_that_power_factor_per_cm3": {"300 K": 5e+19, "600 K": 2e+20, "900 K": 6e+20}, "seebeck_coefficient_at_that_power_factor_microvolt_per_K": {"300 K": -116, "600 K": -100, "900 K": -100}}, "gap_of_these_bands_eV": 0.69}, "structure": {"cell": {"a": 10.626, "b": 3.781, "c": 8.668, "beta": 128.7}, "sites": [["As", "4i", 0.2349, 0, 0.1699], ["Se", "4i", 0.4345, 0, 0.1259], ["S", "4i", 0.1203, 0, 0.5642]], "relaxed_in": "r²SCAN+rVV10", "starting_structure": "a calculated one from the Alexandria database"}, "ground_state": {"method": "r²SCAN+rVV10", "program": "dft", "energy_above_hull_meV_per_atom": 110, "magnetic_order": "none"}, "notes_on_the_results": {"notes": ["The bands are r²SCAN's, corrected by a fit to HSE06's own levels at 60 k-points. Near the edges the fit misses a point that is left out of it by about 3 meV, on average.", "The bands have a gap of 0.69 eV, against a gap of 0.34 eV in r²SCAN with spin–orbit coupling. HSE06 was made self-consistent on a thin k-mesh, which can widen a narrow gap by about 0.05 eV.", "Within 0.3 eV of their bottom, the conduction bands have minima at the zone-boundary point k = (1, 0, −0.5) (one valley). Here k is in the reciprocal axes of the conventional cell. Valleys with a barrier of under 15 meV between them count as one.", "The undoped crystal's own electrons and holes change the coefficient by 10 μV/K or more up to 10¹⁸ per cm³ at 600 K and up to 10¹⁹ at 900 K, and the second set's often at heavier doping and lower temperature too. Those values hang on the gap, and on giving electrons and holes the same relaxation time.", "The undoped values hang on the gap, and the coefficient above all on the assumption that electrons and holes have the same relaxation time. At 300 K the gap is too wide for the sums to give them.", "The highest power factor is sought among the dopings of 10¹⁷ to 10²¹ per cm³ that give the coefficient the carriers' own sign, and leave the Fermi level within 0.5 eV of the gap. At 300, 600 and 900 K its coefficient is under 100 μV/K in size, so the carriers' own conduction of heat would leave a poor thermoelectric.", "The remaining notes are on the crystal's structure and ground state.", "In r²SCAN+rVV10, a gap as narrow as this crystal's is often half the real one, or less."]}, "run_times": {"this_property": ["r²SCAN single point, 2 runs (6 atoms): 6 s (72 k-points) and 7 s (300 k-points) on 4 vCPUs.", "r²SCAN single point with band energies, 3 runs (6 atoms, 180 k-points): from 7 s (bands at 75 k-points) to 36 s (bands at 272 k-points) on 4 vCPUs, summing to 52 s.", "r²SCAN+SOC single point with band energies, 8 runs (6 atoms, 160 k-points): from 8 s (bands at 10 k-points) to 19 s (bands at 156 k-points) on 16 vCPUs, summing to 1.8 min.", "Gaussian-process model of a hybrid's correction to the bands, 3 runs: 2 s each on 4 vCPUs (AMD EPYC), summing to 6 s.", "HSE06+SOC single point with band energies, 2 runs (6 atoms, 30 k-points, light settings): 64 s (bands at 20 k-points) and 72 s (bands at 28 k-points) on 16 vCPUs (AMD EPYC).", "BoltzTraP2, band interpolation and Boltzmann transport (6 atoms, 5 bands, 621 irreducible k-points): 9 s on 4 vCPUs (AMD EPYC).", "BoltzTraP2, band interpolation and search for valleys (6 atoms, 5 bands, 621 irreducible k-points): 7 s on 4 vCPUs (AMD EPYC).", "Together these used 70 vCPU-minutes."]}}